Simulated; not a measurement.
{"formula": "TlCl", "space_group": "Pm-3m", "property": "the electronic and static permittivities, Born charges and optical vibrations at Γ", "method": {"name": "the dielectric response, starting from the crystal as relaxed in r²SCANh", "program": "our DFT code", "run_in": "r²SCANh", "as_run": ["Our DFT code calculated the response to a field and the vibrations at Γ by perturbation theory in r²SCANh, for the relaxed crystal."], "by_quantity": ["birefringence: r²SCANh, of the electrons alone, at long wavelengths; in size", "refractive index: r²SCANh, of the electrons alone, at long wavelengths"], "in_general": "Perturbation theory gives the electronic permittivity and, except in most magnets, the Born charges. Where it can't take the ground state's functional, another stands in. Harmonic vibrations give the ions' part. Against measurements, r²SCAN's electronic permittivity was typically 5% off (HSE06's 2%), at worst 31% high or 66% low, and the top frequency 3%. Across 120 crystals, r²SCAN's static permittivity was typically 4% off below 20, and 21% above. Our DFT code gives the electrons' response and force constants. A repeat uses VASP. Our own scripts take slopes where runs give only forces or Berry phases, impose symmetry and sum rules, find the modes, and apply Gonze and Lee's formulas."}, "notes": ["Our DFT code calculated the response to a field and the vibrations at Γ by perturbation theory in r²SCANh, for the relaxed crystal."], "values": {"electronic_permittivity": 4.77, "static_permittivity": 62.7, "refractive_index": 2.184, "birefringence": 0, "lowest_optical_vibration_at_Γ_in_cm⁻¹": 45, "highest_vibration_at_Γ_without_the_longitudinal_shift_in_cm⁻¹": 45, "highest_vibration_at_Γ_with_the_longitudinal_shift_in_cm⁻¹": 163}, "structure": {"cell": {"a": 3.839}, "sites": [["Tl", "1a", 0, 0, 0], ["Cl", "1b", 0.5, 0.5, 0.5]], "relaxed_in": "r²SCANh", "starting_structure": "a measured one from the Crystallography Open Database"}, "notes_on_the_results": {"notes": ["Electronic permittivity ε∞, with the ions held: 4.77. Well below the gap and above the vibrations, the mean gives a refractive index of 2.184.", "Born charges in e, as means over directions: Tl +2.02, Cl −2.02.", "Static permittivity, with the ions free and the cell held: 62.7. The ions' part comes from the vibration at 45 cm⁻¹, whose kinetic energy is 85% Cl and 15% Tl.", "Optical vibrations at Γ, without the longitudinal shift, in cm⁻¹: 45* (×3). Those marked * are infrared-active. With the field that a long polar wave brings, the highest frequency in any direction is 163 cm⁻¹."]}, "run_times": {"this_calculation": ["Our DFT code, r²SCANh DFPT Γ-point phonons with their ground state (2 atoms, 256 k-points): 40 s on 16 vCPUs (Intel Xeon).", "Our DFT code, r²SCANh single point (2 atoms, 5×5×5 k-mesh): 3 s on 16 vCPUs (Intel Xeon).", "Our DFT code, r²SCANh DFPT permittivity and Born charges with their ground state, 2 runs (2 atoms): 14 s (5×5×5 k-mesh) and 29 s (500 k-points) on 16 vCPUs (Intel Xeon).", "Together these used 23 vCPU-minutes."]}}